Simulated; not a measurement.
{"formula": "TcAlSi", "space_group": "P4/nmm", "property": "spin–orbit splittings at the band edges", "method": {"name": "r²SCAN with spin–orbit coupling", "program": "dft", "known_error": "In our tests on 11 semiconductors with no atom heavier than tellurium, r²SCAN's split-off energies were typically 5% under the measured ones (in Carrier and Wei, arXiv:cond-mat/0403409), while its gaps are usually too narrow, and its spin splittings have had only one test against measurement (Sakano et al., arXiv:1205.3005)."}, "notes": ["The bands, and so the gap, were made self-consistent with spin–orbit coupling, with no atom moved.", "The crystal has an inversion, which with time reversal keeps every level twofold, so no band's spins are split.", "Coordinates of k are in the reciprocal axes of the conventional cell.", "The remaining notes are on the crystal's structure and ground state.", "In an intermetallic compound, boride, carbide or silicide of a transition metal, the gap in r²SCAN can be too wide as well as too narrow."], "values": {"r²SCAN_gap_without_the_coupling_eV": 0.74, "r²SCAN_gap_with_the_coupling_eV": 0.73, "valence_top_at": "Γ", "conduction_bottom_at": "near k = (0.26, 0.26, 0)", "valence_spin_splitting_meV": 0, "valence_spin_splitting_coefficient_α_eV_Å": 0, "conduction_spin_splitting_meV": 0, "conduction_spin_splitting_coefficient_α_eV_Å": 0}, "structure": {"origin_choice": 2, "cell": {"a": 3.148, "c": 8.102}, "sites": [["Tc", "2c", 0.25, 0.25, 0.2297], ["Al", "2c", 0.25, 0.25, 0.5922], ["Si", "2c", 0.25, 0.25, 0.9155]], "relaxed_in": "r²SCAN", "starting_structure": "a calculated one from the Open Quantum Materials Database"}, "ground_state": {"method": "r²SCAN", "program": "dft", "energy_above_hull_meV_per_atom": 0, "magnetic_order": "none"}, "notes_on_the_results": {"notes": ["Without the coupling, neither edge is a threefold level that lies clear of the other bands, so no split-off energy is given."]}, "run_times": {"this_property": ["r²SCAN+SOC single point with band energies (6 atoms, 196 k-points, with a search for the band edges over many further k-points): 5 s on 16 vCPUs (Intel Xeon)."]}}